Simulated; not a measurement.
{"formula": "CaPtCd2", "space_group": "Pnma", "property": "optical response and colour of a metal", "method": {"name": "r²SCAN", "program": "dft", "known_error": "In our tests on 21 metals, its reflectance near 633 nm missed the measured one by 4 percentage points in the median, but by 19 to 28 in copper, TiN and AuAl₂, and in an earlier test by 38 in VN."}, "notes": ["The spectrum is that of independent particles, without local fields or spin–orbit coupling. The free electrons' damping isn't calculated, but taken as 0.1 eV. The transitions between bands are smeared by 0.1 eV, and their lifetimes, which would smooth peaks and dips, are left out.", "A reflectance is a flat surface's at normal incidence, and the colour is that of its mirror reflection in daylight. They and ε are means over polarisations. The film is free-standing and has that mean ε, and the sunlight is AM1.5G. The sphere is far smaller than the wavelength, and a value for a range is a mean over photon energy.", "The lowest plasmon is taken as the first energy at which ε₁ rises through zero with an ε₂ under 2, or under 5 if that zero is sharp. The strongest peak of energy loss can lie far higher. Over 8 eV ε₁ often grazes zero, so the plasmon can be many eV wide, and another zero could have counted. Its energy hasn't been tested against measurement."], "structure": {"cell": {"a": 7.96, "b": 8.172, "c": 5.507}, "sites": [["Ca", "4c", 0.0335, 0.25, 0.0979], ["Pt", "4c", 0.3773, 0.25, 0.891], ["Cd", "8d", 0.1715, 0.0553, 0.5997]], "relaxed_in": "r²SCAN", "starting_structure": "a calculated one from the Materials Cloud three-dimensional crystals database, as copied in the data set Massive Atomic Diversity"}, "values": {"unscreened_plasma_energy_of_free_electrons_eV": 3.9, "least_unscreened_plasma_energy_over_polarisations_eV": 3.55, "polarisation_of_plasmon_and_onset": "along b", "lowest_plasmon_eV": 8.42, "interband_onset_eV": null, "reflectance_percent": {"450 nm": 47, "550 nm": 57, "633 nm": 64, "650 nm": 64}, "permittivity_at_633_nm": {"ε1": -7.9, "ε2": 13}, "interband_ε2": {"0.5 eV": 99, "0.75 eV": 43, "1 eV": 39, "1.25 eV": 24, "1.5 eV": 18, "2 eV": 13, "3 eV": 8.9, "5 eV": 4.1}, "plasmonic_quality_−ε1/ε2_at_633_nm": 0.6, "colour_CIELAB": {"L*": 80, "a*": 4, "b*": 10, "C*": 10}, "sunlight_absorbed_by_an_opaque_piece_percent": 35, "daylight_through_a_10_nm_film_percent": 38, "width_of_hyperbolic_range_eV": 0.0, "absorption_of_a_small_sphere_in_water_um2_per_um3": {"400 to 700 nm": 25, "700 to 1350 nm": 4.9}, "mean_interband_ε2_from_800_to_2500_nm": 38}, "ground_state": {"method": "r²SCAN", "program": "dft", "energy_above_hull_meV_per_atom": 7, "magnetic_order": "none"}, "notes_on_the_results": {"notes": ["The free electrons' plasma energy is 3.90 eV (3.5 along a, 4.4 along b and 3.6 along c). The plasmon is given for light polarised along b, where the crystal conducts best. That polarisation's ε₁ first rises through zero at 7.00 eV, but with an ε₂ of 2.0 that is too damped to count as a plasmon. With such a loss a zero counts only if its width is under a fifth of its energy, and this one's width is 3.77 eV. The lowest zero that is sharp, or has little loss, is the plasmon at 8.42 eV.", "For light polarised along b, the ε₂ of the transitions between bands is already over 1 at 0.3 eV, the lowest energy that is looked at, so no onset is given. A clear window, in which it stays under 1 just above the plasmon, is looked for only where the plasmon lies under 5 eV.", "At 633 nm, by axis, ε is −5.5 + 21i along a, −13 + 9.9i along b and −5.7 + 8.2i along c. Depending on the polarisation, it reflects 60% along a, 73% along b and 58% along c, a contrast of 15 points.", "The absorption of a small sphere of it in water has no strong, clear peak between 0.5 and 5 eV, but rises to 103 μm² per μm³ by 5 eV. The sphere's plasmon needs ε₁ near −3.5 and a small ε₂.", "From 2.60 eV to 3.18 eV, ε₁ is negative for one polarisation and positive for another, and that is the widest of several such stretches. But to count as hyperbolic it has to be larger in size than ε₂ in both, and no such range is 0.05 eV wide. Within that stretch it comes nearest at 2.88 eV, where ε is −5.0 + 11i along a, −4.7 + 8.3i along b and 2.0 + 7.9i along c.", "The remaining notes are on the crystal's structure and ground state.", "The crystal lies 7 meV per atom above another structure of this formula, one built by analogy with a form of BaPtCd₂, in space group Cmcm."]}, "run_times": {"this_property": ["r²SCAN single point with independent-particle optics (16 atoms, 160 k-points, 80-point k-mesh for the optics, 279 bands, k·p interpolation between the k-points): 3.6 min on 4 vCPUs (AMD EPYC)."]}}